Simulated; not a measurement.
{"formula": "Sc2AlF9", "space_group": "P-3m1", "property": "phonon spectrum", "method": {"name": "harmonic phonons by finite displacements in r²SCAN", "program": "Our DFT code for the forces and phonopy 4.13 for the interpolation, with our own scripts for the force constants and sums", "known_error": "In our tests of r²SCAN, 11 of 136 crystals with a measured structure had an imaginary mode, and in 7 crystals whose lowest mode was at 20i to 73i cm⁻¹, VASP's lay within 9 cm⁻¹ of it."}, "notes": ["The force constants are from frozen waves at 4 distinct wavevectors, on a superlattice that is at least 10 Å across.", "The LO–TO splitting is from Born charges and ε∞ found by perturbation theory in our DFT code with r²SCAN.", "The optical frequencies at Γ are without the shift of the longitudinal modes.", "The zone's boundary is listed only where a wave doubles the cell.", "The dispersion's lines are in the reciprocal axes of the conventional cell, and run from Γ up to the wave that doubles the primitive cell. A point with * is interpolated, which is least sure for the lowest branches, and can make a real mode imaginary. At ζ = 0 the longitudinal modes have their shift for that direction.", "A negative frequency is an imaginary one.", "The remaining notes are on the crystal's structure and ground state.", "The gap of a halide in r²SCAN is typically 25 to 35% too narrow, by our tests."], "caution": "Some of these results are doubtful; see the notes after them.", "structure": {"cell": {"a": 5.486, "c": 6.748}, "sites": [["Sc", "2d", "1/3", "2/3", 0.3188], ["Al", "1a", 0, 0, 0], ["F", "3f", 0.5, 0, 0.5], ["F", "6i", 0.1561, 0.8439, 0.1531]], "relaxed_in": "r²SCAN", "starting_structure": "a calculated one, made by putting other elements into a structure from the Materials Project or the Crystallography Open Database and relaxing it with the learned potential PET-OMat"}, "values": {"has_imaginary_modes": true, "most_imaginary_frequency_cm-1": -35, "most_imaginary_at": "A", "highest_frequency_cm-1": 729, "optical_frequencies_at_gamma_cm-1": [64, 70, 75, 75, 88, 88, 178, 178, 191, 233, 237, 237, 239, 239, 242, 294, 294, 294, 338, 338, 380, 434, 434, 448, 477, 477, 489, 489, 541, 579, 579, 679, 698], "highest_longitudinal_frequency_at_gamma_cm-1": 729, "frequencies_at_zone_boundary_cm-1": {"A": [-35, -31, -31, 99, 99, 106, 124, 124, 162, 168, 188, 188, 188, 204, 204, 244, 244, 292, 302, 302, 308, 308, 314, 370, 463, 463, 463, 470, 470, 482, 482, 579, 579, 671, 698, 727], "M": [-31, 99, 105, 117, 127, 131, 154, 156, 173, 174, 176, 182, 194, 199, 219, 221, 224, 248, 279, 279, 300, 306, 325, 383, 464, 470, 480, 481, 481, 481, 517, 573, 578, 639, 675, 703], "L": [65, 72, 77, 95, 109, 112, 139, 143, 177, 179, 185, 199, 209, 213, 217, 223, 224, 240, 273, 280, 295, 301, 348, 382, 442, 457, 478, 479, 489, 515, 532, 574, 578, 601, 674, 698]}, "dispersion_cm-1": {"(ζ, 0, 0)": {"ζ = 0": [0, 0, 0, 64, 70, 75, 75, 88, 89, 178, 178, 191, 233, 237, 237, 239, 242, 294, 294, 294, 305, 338, 338, 380, 434, 441, 448, 477, 477, 489, 522, 541, 579, 679, 698, 725], "ζ = 1/4*": [31, 76, 82, 85, 99, 104, 121, 122, 132, 172, 189, 200, 209, 222, 224, 237, 238, 259, 287, 288, 299, 314, 330, 353, 456, 466, 475, 475, 487, 487, 518, 553, 578, 667, 677, 717], "ζ = 1/2": [-31, 99, 105, 117, 127, 131, 154, 156, 173, 174, 176, 182, 194, 199, 219, 221, 224, 248, 279, 279, 300, 306, 325, 383, 464, 470, 480, 481, 481, 481, 517, 573, 578, 639, 675, 703]}, "(ζ, ζ, 0)": {"ζ = 0": [0, 0, 0, 64, 70, 75, 75, 88, 89, 178, 178, 191, 233, 237, 237, 239, 242, 294, 294, 294, 305, 338, 338, 380, 434, 441, 448, 477, 477, 489, 522, 541, 579, 679, 698, 725], "ζ = 1/3*": [75, 83, 83, 112, 116, 116, 160, 160, 165, 178, 178, 186, 195, 195, 208, 216, 229, 229, 282, 287, 287, 361, 361, 380, 445, 460, 460, 480, 480, 484, 542, 542, 576, 672, 677, 677], "ζ = 1/2": [-31, 99, 105, 117, 127, 131, 154, 156, 173, 174, 176, 182, 194, 199, 219, 221, 224, 248, 279, 279, 300, 306, 325, 383, 464, 470, 480, 481, 481, 481, 517, 573, 578, 639, 675, 703]}, "(0, 0, ζ)": {"ζ = 0": [0, 0, 0, 64, 70, 75, 75, 88, 88, 178, 178, 191, 237, 237, 239, 239, 241, 294, 294, 294, 307, 338, 338, 380, 434, 434, 450, 477, 477, 489, 489, 579, 579, 679, 691, 729], "ζ = 1/4*": [19, 36, 36, 68, 68, 88, 95, 109, 109, 183, 183, 190, 220, 222, 222, 241, 241, 292, 298, 298, 311, 323, 323, 375, 447, 447, 457, 475, 475, 486, 486, 579, 579, 674, 695, 728], "ζ = 1/2": [-35, -31, -31, 99, 99, 106, 124, 124, 162, 168, 188, 188, 188, 204, 204, 244, 244, 292, 302, 302, 308, 308, 314, 370, 463, 463, 463, 470, 470, 482, 482, 579, 579, 671, 698, 727]}}, "density_of_states": {"bin_width_cm-1": 40, "percent_of_modes": [1, 4, 11, 7, 10, 14, 4, 9, 4, 2, 0, 11, 7, 4, 4, 0, 5, 3, 0], "percent_imaginary": 0.5}, "mean_frequency_cm-1": null, "zero_point_energy_meV_per_atom": null, "vibrational_entropy_J_per_K_mol_atoms": null, "isochoric_heat_capacity_J_per_K_mol_atoms": null}, "ground_state": {"method": "r²SCAN", "program": "our DFT code", "energy_above_hull_meV_per_atom": 6, "magnetic_order": "none"}, "notes_on_the_results": {"notes": ["There are imaginary modes at 2 of the 4 wavevectors that were calculated. The lowest calculated mode is 35i cm⁻¹ at A. It has 100% of its kinetic energy on F, and moves the atoms mostly perpendicular to c. F moves furthest. So the crystal would distort at 0 K, unless zero-point motion prevents it. Heat can make such a structure stable, which harmonic phonons can't show.", "The sums over the modes don't count as values, since they need every mode to be real. With every imaginary mode, which is 0.5% of all, taken as a real one of the same size, the sums over the zone give a mean frequency of 313 cm⁻¹, a zero-point energy of 58.2 meV per atom, and at 298 K an entropy of 22.8 and a heat capacity of 20.1 J/(K·mol of atoms). The lowest gap in the spectrum runs from 383 to 434 cm⁻¹."]}, "run_times": {"this_property": ["Our DFT code, r²SCAN single point, 13 runs (12 atoms, 72 k-points): 8 to 24 s each on 4 vCPUs (AMD EPYC), summing to 4.5 min.", "Our DFT code, r²SCAN single point, 28 runs (24 atoms, 36 k-points): 8 to 14 s each on 16 vCPUs (AMD EPYC), summing to 4.8 min.", "Our DFT code, r²SCAN DFPT permittivity and Born charges with their ground state (12 atoms, 72 k-points, further k-points of its own for the field's response): 7 s on 16 vCPUs (AMD EPYC).", "phonopy, phonon spectrum and thermal properties from given force constants (12 atoms): 7 s on 4 vCPUs (Intel Xeon).", "phonopy, phonon density of states from given force constants (12 atoms): 3 s on 4 vCPUs (Intel Xeon).", "phonopy, phonon dispersion from given force constants (12 atoms): 1 s on 4 vCPUs (Intel Xeon).", "Together these used 98 vCPU-minutes."]}}